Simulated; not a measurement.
{"material": "amorphous SiO₂/largely crystalline HfO₂ with an oxide layer of 50% Be and 50% Ge", "family": "dipole layers between amorphous silica and largely crystalline hafnia", "design": {"dopant": "Be", "codopant": "Ge", "share": 50}, "added_cations_1e14_per_cm2": {"Be": 3.63, "Ge": 3.63}, "method": "Learned potentials made this structure. NEP89 quenched the two films, and PET-MAD relaxed them, and then, with every mass set to 25 u, melted the middle of the stack at 5000 K, held it at 3200 K for 4.5 ps, cooled it to 1400 K in 9 ps and then to 100 K, and relaxed it. r²SCAN at 500 eV (PAW, Γ point, dipole correction) then relaxed it for up to 12 steps, towards 0.12 eV/Å. Atoms tagged 0 stayed where the potentials put them, and those tagged 2 moved as one body. The undoped stacks' and crystalline oxides' values were calculated beforehand in the DFT code, with the same PAW files. A threshold shift is the vacuum step of a blank, which is the same stack with a layer of HfO₂, less this stack's.", "check_against_measurements": "This method missed its check: for six elements, differences between mean shifts were 0.32 V off, where 0.25 was allowed and predicting no change gives 0.44. That supports a large change's direction, and not its size. The other quantities are unchecked. No measured shift was compared for Be. No measured shift was compared for Ge.", "limits": "There is no silicon channel, gate metal or fixed charge, and the layer was put at the interface by hand. The potentials have no explicit long-range electrostatics. PET-MAD's energies favour large dipoles more than r²SCAN's do, so it probably exaggerates differences between layers. The slab's free faces can set its gap. The melt's height is fixed by an assumed volume for each oxide, which the added thickness mostly repeats.", "note": "This is one small glass. Its step scatters from glass to glass by 0.6 to 1.2 V, depending on the layer, so only the mean of many is a prediction. A state's shares are as the DFT code divides it among the atoms, and another division would give other shares.", "zero_of_the_shifts": "The blank only adds HfO₂ to HfO₂, which should shift nothing, yet its vacuum step lies 0.26 ± 0.05 V from that of the stack with no layer, for an unknown cause. So the zero of these shifts is unsure by about that much, and those from the blank were mostly more negative than the measured ones.", "threshold_shift_of_all_cells_V": {"mean": 0.158, "standard_error": 0.072, "cells": 126, "mean_from_the_stack_with_no_layer": 0.423}, "r2SCAN": {"vacuum_step_hafnia_less_silica_eV": -1.272, "slab_gap_eV": 4.079, "highest_filled_state_shares": {"Si": 0.0, "O": 0.95, "Hf": 0.04, "Be": 0.01, "Ge": 0.0}, "lowest_empty_state_shares": {"Si": 0.0, "O": 0.39, "Hf": 0.61, "Be": 0.0, "Ge": 0.0}, "threshold_shift_V": -0.256, "largest_force_left_eV_per_angstrom": 0.104, "dopants": {"Be": {"effective_coordination_number": 3.33, "oxygen_bond_angstrom": 1.597, "share_of_its_oxygens_on_Si": 0.33, "share_of_its_oxygens_on_Hf": 0.58}, "Ge": {"effective_coordination_number": 4.17, "oxygen_bond_angstrom": 1.766, "share_of_its_oxygens_on_Si": 0.06, "share_of_its_oxygens_on_Hf": 0.75}}, "Si_O_Si_bridges": 41, "oxygens_on_one_Si": 14, "O_O_bonds": 0}, "structure_from_the_learned_potentials": {"cell_angstrom": [10.5, 10.5, 28.0], "elements": "Si O O O O O O O O O Si O Si O O Si Si Si O O O O Si O O O O O Si O O Si O O O Si Si O O O O O O O O Si O Si O O Si Si Si O Si Si Si Si O O Si O O Si O O O Si O O Si O O O Hf Hf Hf O O Hf Hf O O O O Hf O O O Hf O O Hf O O O Hf O O Hf Hf Hf O Hf O O O O Hf O Hf O O O Hf Hf O O O O Hf O Hf O Hf O O O O Hf O O O O O O O Hf O O O O Hf Hf Be Be Ge O Ge Ge O O O O Be O O O O Ge O Be O O", "tags": "10111111100010110000100100100100111111000100100010111111100011001100011121121111111122221112121212122121122122222111212221212212122211211121122211111111111111111111", "positions_angstrom": [[6.258, 3.988, 11.223], [1.604, 3.578, 8.413], [8.973, 1.817, 9.184], [9.847, 6.075, 11.518], [4.962, 8.259, 11.998], [8.441, 9.957, 9.877], [0.855, 5.174, 13.792], [5.738, 4.592, 9.861], [5.08, 0.083, 10.708], [5.848, 6.997, 8.776], [1.526, 3.075, 6.88], [8.261, 9.441, 5.149], [0.47, 3.723, 14.405], [1.726, 1.472, 6.815], [6.642, 10.11, 12.85], [9.667, 9.716, 10.966], [8.939, 3.014, 5.795], [4.393, 4.19, 6.822], [9.164, 0.213, 7.272], [5.529, 4.785, 5.764], [3.459, 1.682, 9.342], [5.599, 0.946, 5.978], [9.341, 0.075, 5.655], [7.114, 2.678, 10.887], [7.541, 5.536, 7.334], [2.897, 3.779, 6.217], [0.779, 2.443, 13.422], [0.413, 10.182, 5.393], [8.28, 0.438, 8.593], [3.013, 9.527, 18.623], [4.138, 5.215, 8.055], [7.196, 8.347, 5.781], [8.746, 4.379, 9.653], [4.12, 10.341, 13.328], [10.36, 0.534, 11.674], [8.612, 2.892, 10.281], [1.382, 9.834, 9.199], [3.656, 7.955, 14.444], [1.435, 9.415, 7.633], [3.192, 10.084, 5.744], [8.231, 4.339, 5.092], [4.141, 5.536, 13.993], [5.116, 2.912, 7.518], [6.744, 0.899, 8.308], [8.299, 6.886, 9.591], [7.1, 5.345, 5.774], [7.702, 2.66, 6.819], [7.386, 6.855, 8.277], [2.833, 9.652, 9.885], [7.171, 6.848, 5.094], [8.666, 5.687, 10.592], [4.83, 5.845, 9.353], [1.927, 2.256, 9.45], [5.134, 3.673, 12.321], [4.049, 0.148, 9.454], [5.184, 9.834, 12.149], [4.004, 9.511, 14.745], [1.708, 10.411, 6.376], [7.702, 8.119, 7.311], [9.097, 1.572, 5.004], [0.353, 2.075, 11.929], [1.766, 7.478, 12.359], [4.488, 10.1, 7.974], [6.295, 1.896, 7.116], [0.31, 9.003, 10.058], [1.01, 0.92, 9.202], [5.653, 8.899, 5.799], [4.717, 10.113, 6.364], [10.487, 3.394, 6.306], [1.57, 2.616, 10.979], [3.163, 0.116, 17.445], [3.874, 6.225, 10.575], [4.724, 6.015, 22.996], [9.211, 5.834, 19.217], [3.574, 6.932, 12.436], [6.163, 9.518, 21.47], [3.183, 4.393, 18.893], [6.874, 4.535, 14.157], [1.249, 6.261, 19.198], [8.308, 0.704, 19.136], [6.011, 9.292, 17.537], [7.043, 3.764, 16.907], [6.898, 2.377, 19.219], [2.131, 1.304, 17.661], [2.283, 6.017, 22.945], [0.913, 2.517, 21.464], [9.975, 9.517, 22.996], [5.048, 0.768, 21.178], [10.224, 8.398, 17.756], [7.74, 4.182, 18.854], [2.221, 7.519, 16.843], [10.297, 7.767, 21.182], [8.316, 4.974, 15.712], [5.05, 7.766, 21.183], [10.294, 6.036, 16.556], [10.299, 4.268, 21.18], [0.056, 6.896, 13.206], [2.283, 2.517, 22.938], [5.544, 9.513, 15.358], [8.829, 4.265, 22.573], [6.166, 2.517, 21.475], [0.503, 2.306, 17.254], [9.975, 6.016, 22.996], [8.758, 7.858, 19.056], [9.28, 9.6, 19.749], [5.049, 4.266, 21.182], [2.324, 0.764, 20.983], [9.541, 2.945, 11.588], [0.914, 6.018, 21.47], [2.283, 9.52, 22.943], [3.577, 4.264, 22.57], [7.534, 2.52, 22.952], [7.577, 4.262, 20.989], [3.914, 6.055, 19.618], [4.081, 6.486, 15.943], [2.893, 7.526, 18.821], [7.576, 0.772, 20.989], [4.474, 3.079, 18.338], [7.576, 7.766, 20.988], [4.724, 9.516, 22.994], [3.577, 0.765, 22.568], [9.752, 1.934, 18.834], [6.163, 6.016, 21.472], [9.354, 3.715, 14.705], [3.578, 7.765, 22.572], [7.533, 9.52, 22.943], [8.616, 6.298, 14.087], [2.327, 4.268, 20.984], [9.342, 4.078, 17.472], [8.828, 7.766, 22.572], [9.977, 2.515, 22.993], [10.297, 0.766, 21.178], [4.779, 0.538, 17.44], [7.365, 7.748, 17.629], [4.724, 2.514, 22.997], [6.5, 5.709, 19.037], [3.239, 5.199, 17.1], [5.582, 2.414, 16.89], [7.534, 6.018, 22.945], [1.184, 3.851, 18.526], [0.285, 8.153, 14.781], [2.326, 7.766, 20.988], [0.914, 9.517, 21.468], [8.829, 0.766, 22.573], [6.565, 10.388, 14.476], [8.076, 9.458, 13.138], [8.395, 0.604, 15.718], [9.955, 1.163, 15.976], [5.179, 4.101, 14.03], [0.526, 7.69, 16.397], [9.118, 8.826, 12.205], [6.455, 9.652, 19.386], [7.708, 0.069, 17.285], [4.74, 7.674, 17.639], [7.672, 5.483, 13.237], [6.861, 1.351, 15.217], [3.006, 10.089, 15.88], [7.372, 5.246, 11.696], [4.646, 3.04, 15.258], [0.092, 5.258, 18.187], [8.156, 9.745, 14.646], [6.18, 6.575, 17.724], [5.991, 6.032, 16.228], [1.217, 3.43, 15.781]]}, "structure_after_r2SCAN": {"cell_angstrom": [10.5, 10.5, 28.0], "elements": "Si O O O O O O O O O Si O Si O O Si Si Si O O O O Si O O O O O Si O O Si O O O Si Si O O O O O O O O Si O Si O O Si Si Si O Si Si Si Si O O Si O O Si O O O Si O O Si O O O Hf Hf Hf O O Hf Hf O O O O Hf O O O Hf O O Hf O O O Hf O O Hf Hf Hf O Hf O O O O Hf O Hf O O O Hf Hf O O O O Hf O Hf O Hf O O O O Hf O O O O O O O Hf O O O O Hf Hf Be Be Ge O Ge Ge O O O O Be O O O O Ge O Be O O", "tags": "10111111100010110000100100100100111111000100100010111111100011001100011121121111111122221112121212122121122122222111212221212212122211211121122211111111111111111111", "positions_angstrom": [[6.372, 4.04, 11.215], [1.604, 3.578, 8.413], [8.996, 1.824, 9.148], [10.004, 6.158, 11.412], [5.115, 8.335, 11.89], [8.48, 9.981, 9.893], [0.986, 5.248, 13.646], [5.807, 4.601, 9.849], [5.186, 0.156, 10.628], [5.848, 6.997, 8.776], [1.526, 3.075, 6.88], [8.261, 9.441, 5.149], [0.58, 3.834, 14.323], [1.726, 1.472, 6.815], [6.815, 10.155, 12.751], [9.725, 9.752, 10.966], [8.939, 3.014, 5.795], [4.393, 4.19, 6.822], [9.164, 0.213, 7.272], [5.529, 4.785, 5.764], [3.493, 1.713, 9.314], [5.599, 0.946, 5.978], [9.341, 0.075, 5.655], [7.204, 2.723, 10.863], [7.541, 5.536, 7.334], [2.897, 3.779, 6.217], [0.838, 2.488, 13.41], [0.413, 10.182, 5.393], [8.28, 0.438, 8.593], [3.112, 9.803, 18.562], [4.138, 5.215, 8.055], [7.196, 8.347, 5.781], [8.87, 4.401, 9.605], [4.285, 10.486, 13.202], [10.415, 0.567, 11.678], [8.693, 2.92, 10.24], [1.423, 9.853, 9.198], [3.942, 8.169, 14.392], [1.435, 9.415, 7.633], [3.192, 10.084, 5.744], [8.231, 4.339, 5.092], [4.426, 5.699, 14.006], [5.116, 2.912, 7.518], [6.744, 0.899, 8.308], [8.342, 6.904, 9.554], [7.1, 5.345, 5.774], [7.702, 2.66, 6.819], [7.386, 6.855, 8.277], [2.873, 9.701, 9.897], [7.171, 6.848, 5.094], [8.802, 5.72, 10.531], [4.861, 5.827, 9.35], [1.961, 2.271, 9.442], [5.282, 3.746, 12.356], [4.087, 0.187, 9.44], [5.345, 9.908, 12.058], [4.187, 9.757, 14.67], [1.708, 10.411, 6.376], [7.702, 8.119, 7.311], [9.097, 1.572, 5.004], [0.423, 2.104, 11.918], [1.962, 7.572, 12.309], [4.488, 10.1, 7.974], [6.295, 1.896, 7.116], [0.352, 9.025, 10.059], [1.041, 0.938, 9.202], [5.653, 8.899, 5.799], [4.717, 10.113, 6.364], [10.487, 3.394, 6.306], [1.645, 2.633, 10.976], [3.275, 0.371, 17.363], [3.949, 6.211, 10.603], [5.168, 6.361, 22.889], [9.679, 6.178, 19.129], [3.758, 7.02, 12.42], [6.607, 9.864, 21.362], [3.501, 4.731, 18.812], [7.041, 4.691, 14.128], [1.728, 6.519, 19.089], [8.498, 1.081, 18.958], [6.279, 9.659, 17.417], [7.32, 3.958, 16.9], [7.076, 2.734, 19.197], [2.212, 1.528, 17.612], [2.726, 6.363, 22.838], [1.356, 2.864, 21.357], [10.418, 9.863, 22.889], [5.492, 1.114, 21.071], [10.649, 8.565, 17.635], [8.188, 4.427, 18.777], [2.675, 7.802, 16.73], [10.741, 8.114, 21.074], [8.439, 5.208, 15.638], [5.493, 8.112, 21.076], [10.894, 6.255, 16.4], [10.742, 4.614, 21.073], [0.224, 7.005, 13.104], [2.726, 2.864, 22.83], [5.725, 9.886, 15.275], [9.272, 4.612, 22.466], [6.609, 2.863, 21.367], [0.66, 2.636, 17.237], [10.418, 6.363, 22.889], [9.158, 8.192, 18.908], [9.6, 10.031, 19.4], [5.492, 4.612, 21.075], [2.768, 1.111, 20.875], [9.624, 2.976, 11.546], [1.357, 6.364, 21.363], [2.726, 9.867, 22.836], [4.02, 4.611, 22.463], [7.977, 2.866, 22.845], [8.02, 4.609, 20.882], [4.366, 6.358, 19.494], [4.494, 6.754, 15.877], [3.293, 7.825, 18.74], [8.02, 1.119, 20.882], [4.666, 3.275, 18.374], [8.019, 8.113, 20.881], [5.167, 9.862, 22.886], [4.02, 1.112, 22.46], [9.753, 2.584, 18.862], [6.606, 6.362, 21.365], [9.48, 3.852, 14.671], [4.021, 8.112, 22.464], [7.977, 9.867, 22.836], [8.796, 6.436, 13.972], [2.77, 4.615, 20.876], [9.638, 4.5, 17.299], [9.271, 8.113, 22.465], [10.42, 2.862, 22.886], [10.741, 1.113, 21.071], [4.877, 0.766, 17.415], [7.744, 8.216, 17.504], [5.167, 2.861, 22.889], [7.038, 6.082, 18.908], [3.65, 5.449, 16.982], [5.856, 2.598, 17.037], [7.977, 6.364, 22.838], [1.49, 4.135, 18.445], [0.573, 8.314, 14.642], [2.769, 8.113, 20.88], [1.357, 9.863, 21.361], [9.272, 1.113, 22.465], [6.742, 10.677, 14.295], [8.233, 9.527, 13.17], [8.506, 1.051, 15.5], [10.011, 1.355, 16.201], [5.368, 4.179, 14.06], [0.98, 7.929, 16.248], [9.238, 8.85, 12.225], [6.777, 10.056, 19.257], [7.553, 0.85, 17.088], [5.122, 7.996, 17.545], [7.842, 5.577, 13.163], [7.089, 1.71, 14.73], [3.162, 10.356, 15.779], [7.516, 5.287, 11.644], [4.891, 3.211, 15.379], [0.491, 5.598, 18.056], [8.328, 10.019, 14.636], [6.653, 6.947, 17.639], [6.478, 6.354, 16.164], [1.384, 3.563, 15.682]]}, "run_times": ["melt and quench of 2 cells with the learned potential PET-MAD, 64 runs (164 atoms): 3,076 to 6,267 s each on 4 vCPUs (AMD EPYC).", "r²SCAN relaxation, 128 runs (164 atoms): 103 to 547 s each on 16 vCPUs (AMD EPYC, Intel Xeon).", "HSE06 single point, 4 runs (164 atoms): 415 to 1,285 s each on 16 vCPUs (AMD EPYC, Intel Xeon)."]}